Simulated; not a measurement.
{"formula": "Gd3NbO4S3", "space_group": "Pna2_1", "property": "Bader charges", "method": {"name": "r²SCAN, with Bader's analysis of the density", "program": "our DFT code", "known_error": "In our tests on over 100 crystals, our DFT code's and VASP's mean charges of an element differed by 0.01 e in the median, and by about 0.3 e at most, in perchlorates, where our DFT code's match a calculation with all the electrons."}, "notes": ["Sites are numbered by element in the order of the structure's list, and are given only where an element's atoms differ by 0.05 e or more.", "A Bader charge is not an oxidation state: in a salt it's usually smaller, and in an alloy it also counts how the atoms share the space.", "Our own script averages the atoms' charges, and gives any maximum of the density on a bond between two like atoms of a non-metal or metalloid to those atoms.", "The remaining notes are on the crystal's structure and ground state.", "The gap in r²SCAN is typically 20 to 30% too narrow, by our tests.", "r²SCAN can choose the wrong magnetic order, or give one to a crystal that really has none."], "caution": "The crystal's structure or ground state is in some doubt; see the notes after the results.", "structure": {"cell": {"a": 6.651, "b": 14.26, "c": 7.595}, "sites": [["Gd", "4a", 0.2172, 0.1558, 0], ["Gd", "4a", 0.2237, 0.918, 0.2441], ["Gd", "4a", 0.2267, 0.1644, 0.4892], ["Nb", "4a", 0.1802, 0.9279, 0.756], ["O", "4a", 0.1161, 0.8684, 0.9723], ["O", "4a", 0.1225, 0.887, 0.523], ["O", "4a", 0.1344, 0.0721, 0.2536], ["O", "4a", 0.1426, 0.0621, 0.7382], ["S", "4a", 0.0017, 0.2729, 0.7515], ["S", "4a", 0.0253, 0.4938, 0.4692], ["S", "4a", 0.0481, 0.2972, 0.2364]], "relaxed_in": "r²SCAN", "starting_structure": "a measured one from the Crystallography Open Database"}, "values": {"mean_charges_e": {"Gd": 2.08, "Nb": 2.64, "O": -1.27, "S": -1.27}, "charges_of_unlike_sites_e": {"O1": -1.24, "O2": -1.25, "O3": -1.31, "O4": -1.28, "S1": -1.32, "S2": -1.25, "S3": -1.23}, "mean_basin_volumes_Å3": {"Gd": 14.9, "Nb": 10.3, "O": 12.5, "S": 24.9}}, "ground_state": {"method": "r²SCAN", "program": "our DFT code", "energy_above_hull_meV_per_atom": 0, "magnetic_order": "antiferromagnetic", "kind_of_order_is_decided_in_this_method": false}, "notes_on_the_results": {"notes": ["The remaining notes are on the crystal's structure and ground state.", "The magnetic order is undecided, since the lowest states are too close to rank with confidence."]}, "run_times": {"this_property": ["Our DFT code, r²SCAN single point with Bader charges (44 atoms, 60 k-points, spin-polarised): 5.6 min on 16 vCPUs (AMD EPYC)."]}}